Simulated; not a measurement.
{"formula": "Pt2GaGe", "space_group": "Pmmn", "property": "plasma frequency and Fermi velocity", "method": {"name": "r²SCAN", "program": "The DFT code and BoltzTraP2 26.3.1", "known_error": "In our tests on 28 metals, its plasma frequencies missed the measured ones by 13% in the median and were mostly too high, most of all in the magnets Fe and FeSn, at 1.7 and 2.6 times the measured."}, "notes": ["The sums over the Fermi surface are at 300 K, without spin–orbit coupling. The plasma frequency is Drude's, unscreened. All electrons are taken to have one mean free path λ, which isn't calculated. Correlations that make electrons heavier are left out."], "caution": "Some of these results are doubtful; see the notes after them.", "structure": {"origin_choice": 2, "cell": {"a": 3.811, "b": 5.403, "c": 6.605}, "sites": [["Pt", "4e", 0.25, 0.5009, 0.2435], ["Ga", "2a", 0.25, 0.25, 0.5791], ["Ge", "2b", 0.25, 0.75, 0.9118]], "relaxed_in": "r²SCAN", "starting_structure": "a calculated one from the Alexandria database"}, "values": {"plasma_frequency_eV": 7.17, "rms_fermi_velocity_1e5_m_per_s": 10.0, "resistivity_times_mean_free_path_1e-16_ohm_m2": 9.91, "lowest_plasma_frequency_eV": 5.76, "highest_plasma_frequency_eV": 7.95, "resistivity_times_mean_free_path_along_best_axis_1e-16_ohm_m2": 7.86, "resistivity_times_mean_free_path_along_worst_axis_1e-16_ohm_m2": 14.7}, "ground_state": {"method": "r²SCAN", "program": "dft", "energy_above_hull_meV_per_atom": 33, "magnetic_order": "none"}, "notes_on_the_results": {"notes": ["The plasma frequency is 7.95 eV along a, 7.60 along c and 5.76 along b, with a root mean square of 7.17. On their own k-mesh, these sums have 0.33 states per eV and atom at the Fermi level.", "The resistivity times λ is 7.86 × 10⁻¹⁶ Ω m² along a, 9.29 along c and 14.7 along b, with a harmonic mean of 9.91.", "A check of the slopes at some points suggests that the interpolation makes the plasma frequency about 4% too low.", "The remaining notes are on the crystal's structure and ground state.", "The crystal's relaxation began in space group P2_1/m with 8 atoms in the primitive cell, and ended within 0.03 Å of the higher symmetry of space group Pmmn.", "The crystal lies 33 meV per atom above another structure of this formula, one built by analogy with a form of Pt₂GeSi, in space group P2_1/m."]}, "run_times": {"this_property": ["r²SCAN single point with band energies, 15 runs (8 atoms, 300 k-points): from 6 s (bands at 320 k-points) to 65 s (bands at 1,348 k-points) on 16 vCPUs, summing to 4.8 min.", "BoltzTraP2, band interpolation and Boltzmann transport, 4 runs (8 atoms, 6 bands): from 10 s (161 irreducible k-points) to 51 s (3,003 irreducible k-points) on 4 vCPUs (AMD EPYC), summing to 86 s.", "BoltzTraP2, band interpolation and Boltzmann transport (8 atoms, 6 bands, 8,088 irreducible k-points): 3.0 min on 32 vCPUs (Intel Xeon).", "Together these used 3.0 vCPU-hours."]}}